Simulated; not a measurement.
{"step": "OCH(O)NCHO* → OCHNCHO* + O*", "face": "Cu(111)", "about": "Part of a network of reactions for the thermal atomic layer deposition of Cu on itself. The slab was cut from the crystal at rev-vdW-DF2's lattice (a = 3.608 Å), and is 6.2 Å thick, with its lowest 50% of atoms held. In rev-vdW-DF2's tests of this slab with Cl, CO and an adatom, a finer k-mesh than the energies' moved an energy of adsorption by up to 0.02 eV (1.4%), a wider cell (where the site was the same) by 0.03 eV (2.2%), and more held layers by 0.04 eV (3.0%), where the percentages are of those energies' mean size.", "method": "Plane-wave PAW DFT in our DFT code. rev-vdW-DF2 made the structures and vibrations, from starts that learned potentials proposed, and r²SCAN+rVV10, optB88-vdW and RPBE are single points on those structures. optB88-vdW is close kin to rev-vdW-DF2, so their agreement shows little, and RPBE has no dispersion, so it binds large fragments too weakly. A star marks what is adsorbed. Each fragment is alone in its cell on a clean face, where a film that grows is crowded and rough. Energies are electronic, with no zero-point energy unless they say so. The slab is Cu64, with its lowest 32 atoms held, in a cell of 0.90 nm² by 22.5 Å, with a dipole correction. Its k-mesh is 2×2 shifted for structures and 4×4 shifted for energies, which are extrapolated from a Gaussian smearing of 0.2 eV. Each energy had a search for lower electronic states. rev-vdW-DF2's also tested for a magnet, and the other methods have spin only where it found one. Wavenumbers are with the slab held still, so by the reduced mass the stretch of a bond to one of its atoms is too low, by up to about half where that atom is much the lighter. Reactants and products are each at their lowest found, and apart, from runs that aren't among those timed here. Atoms count as bonded within 1.22 times the sum of their covalent radii plus 0.1 Å, and hollows of different stacking aren't told apart.", "search": "The learned potential PET-MAD began 18 scans and 40 guesses with the bonds half made, and refined the lowest, which it also tried at 24 other places. Another learned potential climbed from 32 copies of the lowest tops. DFT tried 3 of the lowest paths, and a lower one may exist. Moves between sites and conformers are taken to be faster than the step. One calculator jumped between all these structures, which is the likely cause of any warning on its trajectory's energy.", "known_errors": ["Against 15 barriers of small molecules on Ru, Rh, Ir and NiAl, derived from measurements (three are those of functionals that match molecular beams, one of them RPBE), the mean absolute error was 0.41 eV (46% of the mean size) in rev-vdW-DF2, 0.50 (55%) in r²SCAN+rVV10, 0.35 (39%) in optB88-vdW and 0.16 (18%) in RPBE. On average rev-vdW-DF2 put the 7 from the gas 0.56 eV (77%) too low, the 5 splittings on the surface 0.29 eV (31%) too low and the 3 recombinations 0.28 eV (22%) too high. In rev-vdW-DF2, 29 differences between them of over 0.2 eV (0.87 on average) were 58% off, and 86% had the right sign. So rev-vdW-DF2 missed our pass mark (0.2 eV and 25%, with differences under 50% off and 85% right in sign). RPBE met it. Trends between faces are barely tested. No measured case had a halogen, a precursor or a large ligand, or was on Mo or a silicide.", "A random 162 steps were searched again on PET-MAD alone, about three times as hard and from another seed. In rev-vdW-DF2 its top was over 0.1 eV lower (about 14% of a typical barrier) in 24, and that much higher in 11. Only 10 of the lower ones were converged saddles that lead to the products, and those were at most 0.5 eV lower.", "As a test of the program alone, VASP made r²SCAN+rVV10 single points on the same structures for 1099 steps of smaller fragments without spin. Its barriers differed from our DFT code's by a mean 0.004 eV (0.6% of their mean size), and by at most 0.03."], "outcome": "The top is a saddle that was converged on DFT's forces, with a negative curvature along its mode. DFT relaxations from its two sides gave the structures before and after it. Those could stop at 0.05 eV/Å, so either may be a shelf and no true minimum.", "top_above_the_reactants_eV": {"rev-vdW-DF2": 0.29, "r²SCAN+rVV10": 0.29, "optB88-vdW": 0.28, "RPBE": 0.34, "range": "0.06 eV, 20% of their mean size (0.01 eV without RPBE)"}, "reaction_energy_eV": {"rev-vdW-DF2": -0.49, "r²SCAN+rVV10": -0.49, "optB88-vdW": -0.53, "RPBE": -0.68, "range": "0.19 eV, 35% of their mean size (0.04 eV without RPBE)", "signs": "agree"}, "rates": {"about": "By transition-state theory, at kT/h over the highest in free energy of the top and the two sides, with no tunnelling, diffusion or count of equivalent paths. Where two fragments meet, a constant is per site, and is to be multiplied by both coverages. The adsorbate's atoms vibrate harmonically on a rigid slab, with imaginary modes and those under 50 cm⁻¹ raised to that, which understates the entropy of what is loosely bound.", "°C": [200, 300, 400], "forward": {"rev-vdW-DF2_zero_point_change_to_the_top_eV": -0.04, "rev-vdW-DF2_prefactor_over_the_top_at_300_°C_per_s": "7.5e+12", "log10_rate_constant_per_s": {"rev-vdW-DF2": [10.1, 10.7, 11.0], "r²SCAN+rVV10": [10.2, 10.7, 11.0], "optB88-vdW": [10.3, 10.8, 11.1], "RPBE": [9.7, 10.3, 10.7], "range": [0.6, 0.5, 0.4], "range_without_RPBE": [0.2, 0.1, 0.1]}}, "backward": {"rev-vdW-DF2_zero_point_change_to_the_top_eV": -0.03, "rev-vdW-DF2_prefactor_over_the_top_at_300_°C_per_s": "1.9e+12", "log10_rate_constant_per_s": {"rev-vdW-DF2": [4.2, 5.6, 6.6], "r²SCAN+rVV10": [4.2, 5.6, 6.6], "optB88-vdW": [3.9, 5.3, 6.4], "RPBE": [1.7, 3.6, 4.9], "range": [2.5, 2.0, 1.7], "range_without_RPBE": [0.3, 0.3, 0.2]}}}, "in_rev-vdW-DF2": {"apart": {"OCH(O)NCHO*": "O to 1 Cu; N to 1 Cu; O to 2 Cu (×2)", "O*": "O to 3 Cu", "OCHNCHO*": "O to 1 Cu (×2); N to 1 Cu"}, "along_the_path": {"before": {"eV_against_the_top_on_the_structures_mesh": -0.12, "parting_C5–O7_Å": 1.45, "bonded": "O to 1 Cu (×2); N to 2 Cu; O to 2 Cu"}, "top": {"eV_against_the_top_on_the_structures_mesh": 0.0, "parting_C5–O7_Å": 1.75, "bonded": "O to 1 Cu (×2); N to 2 Cu; O to 3 Cu"}, "after": {"eV_against_the_top_on_the_structures_mesh": -0.76, "parting_C5–O7_Å": 3.3, "bonded": "O to 1 Cu (×2); N to 1 Cu; O to 3 Cu"}}, "at_the_top": {"bonds_to_the_slab_Å": {"O1–Cu(s)": [2.04], "N4–Cu(s)": [2.16, 2.16], "O7–Cu(s)": [1.93, 2.03, 2.08], "O8–Cu(s)": [1.97]}, "own_bonds_Å": {"O1–C2": 1.26, "C2–H3": 1.11, "C2–N4": 1.33, "N4–C5": 1.45, "C5–H6": 1.1, "C5–O7": 1.75, "C5–O8": 1.29}, "bader_charge_e": -1.65, "bader_charges_e": {"O1": -1.13, "C2": 1.33, "H3": 0.06, "N4": -1.15, "C5": 1.26, "H6": 0.06, "O7": -0.95, "O8": -1.13}, "work_function_eV": {"clean": 5.02, "with_it": 4.82}, "d_band_centre_of_the_bonded_atoms_when_clean_eV": -2.44, "largest_move_of_a_slab_atom_Å": 0.17, "wavenumbers_cm-1": "339i 84 109 128 219 257 275 311 347 374 440 508 586 735 943 1030 1066 1265 1285 1326 1347 1513 2921 2934", "structure_Å": "O1 0.00 0.00 2.08; C2 -1.15 0.29 2.52; H3 -1.38 0.04 3.57; N4 -2.09 0.89 1.79; C5 -3.45 0.83 2.26; H6 -3.57 0.41 3.28; O7 -4.00 -0.54 1.33; O8 -4.21 1.82 1.95; Cu(s) -0.02 -0.08 0.04; Cu(s) -2.60 -0.09 -0.07; Cu(s) -1.45 2.14 0.15; Cu(s) -5.33 -0.02 0.02; Cu(s) -3.96 -2.27 0.17; Cu(s) -4.06 2.27 0.04"}}, "run_times": ["a search for a fragment's poses with the learned potential PET-MAD (72 atoms): 742 s on 16 vCPUs (Intel Xeon).", "a search for a step's saddles with the learned potential PET-MAD (72 atoms): 432 s on 16 vCPUs (Intel Xeon).", "rev-vdW-DF2 search for a saddle and its ends in our DFT code, with the learned potential PET-MAD choosing the steps (72 atoms): 705 s on 16 vCPUs (AMD EPYC).", "rev-vdW-DF2 relaxation of a slab in our DFT code (64 atoms): 33 s on 16 vCPUs (AMD EPYC).", "rev-vdW-DF2 single point on a slab in our DFT code, with a search for lower electronic states, 3 runs (64 to 72 atoms): 61 to 365 s each on 16 vCPUs (AMD EPYC, Intel Xeon).", "r²SCAN+rVV10 single point on a slab in our DFT code, with a search for lower electronic states, 2 runs (64 to 72 atoms): 156 to 1,443 s each on 16 vCPUs (AMD EPYC, Intel Xeon).", "optB88-vdW single point on a slab in our DFT code, with a search for lower electronic states, 2 runs (64 to 72 atoms): 51 to 72 s each on 16 vCPUs (AMD EPYC).", "RPBE single point on a slab in our DFT code, with a search for lower electronic states, 2 runs (64 to 72 atoms): 42 to 76 s each on 16 vCPUs (AMD EPYC).", "searches for saddles and their ends with a learned potential, and not DFT (72 atoms): 13 s on one shared H100.", "rev-vdW-DF2 force constants of an adsorbate by finite differences in our DFT code, 2 runs (72 atoms): 376 to 427 s each on 16 vCPUs (AMD EPYC, Intel Xeon)."]}